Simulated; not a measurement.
{"formula": "AgAuF4", "space_group": "I4/mcm", "property": "Bader charges", "method": {"name": "r²SCAN, with Bader's analysis of the density", "program": "our DFT code", "known_error": "In our tests on over 100 crystals, our DFT code's and VASP's mean charges of an element differed by 0.01 e in the median, and by about 0.3 e at most, in perchlorates, where our DFT code's match a calculation with all the electrons."}, "notes": ["A Bader charge is not an oxidation state: in a salt it's usually smaller, and in an alloy it also counts how the atoms share the space.", "Our own script averages the atoms' charges, and gives any maximum of the density on a bond between two like atoms of a non-metal or metalloid to those atoms.", "The values leave out spin–orbit coupling.", "The remaining notes are on the crystal's structure and ground state.", "r²SCAN puts Cu's and Ag's filled d levels too high, so such a compound's gap is typically 1 to 2 eV too narrow, and can close."], "values": {"mean_charges_e": {"Ag": 0.9, "Au": 1.51, "F": -0.6}, "mean_basin_volumes_Å3": {"Ag": 17.9, "Au": 17.4, "F": 13.1}}, "structure": {"cell": {"a": 5.731, "c": 10.746}, "sites": [["Ag", "4a", 0, 0, 0.25], ["Au", "4d", 0, 0.5, 0], ["F", "16l", 0.1709, 0.6709, 0.1277]], "relaxed_in": "r²SCAN", "starting_structure": "a measured one from the Crystallography Open Database"}, "ground_state": {"method": "r²SCAN", "program": "our DFT code", "energy_above_hull_meV_per_atom": 0, "magnetic_order": "none"}, "run_times": {"this_property": ["Our DFT code, r²SCAN single point with Bader charges (12 atoms, 245 k-points): 8 s on 4 vCPUs (AMD EPYC)."]}}